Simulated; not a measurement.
{"formula": "Nb2Rh2InBi", "space_group": "I-42d", "property": "relaxed structure and formation energy", "method": {"name": "r²SCAN", "program": "dft", "known_error": "On alloys and other crystals with few anions or none in our tests, it missed measured formation enthalpies by 0.05 eV per atom and volumes by 1.5% on average. Its competing phases and elements may have used any of our builds. Put on one zero, their energies agreed within 0.13 meV per atom in nine of ten, but about one magnetic run in fifty ended in another state."}, "notes": ["A learned potential took the relaxation's first steps, and DFT finished it. No distortion of lower symmetry was looked for, except any that an order of spins or orbitals brings, so the crystal may be unstable against one.", "The values with spin–orbit coupling rest on a further run, with no atom moved. All the others leave it out. In our tests on four compounds of Pb, formation energies lay 0.12 eV per atom below measured enthalpies on average without the coupling, and 0.03 below with it.", "The hull is built from a list of measured and predicted phases of these elements, in the same method. Most of those were relaxed by a learned potential and then loosely by DFT, which in a few left the potential's cell as it was.", "In our tests the cohesive energies of 22 transition metals missed by 0.4 eV per atom on average, and a compound carries its elements' errors in proportion.", "Without spin–orbit coupling, which lowers free atoms of Tl, Pb, Bi and Po, the cohesive energy is too high.", "Our list of phases has no other structure of this formula, so none was compared.", "Without spin–orbit coupling, the gap in r²SCAN of a compound of Pb, Bi or Po can be far wider than the real one, as it is in PbTe and Bi₂Te₃."], "caution": "Some of these results are doubtful; see the notes after them.", "structure": {"cell": {"a": 6.219, "c": 12.471}, "sites": [["Nb", "8c", 0, 0, 0.2448], ["Rh", "8d", 0.2491, 0.25, 0.125], ["In", "4a", 0, 0, 0], ["Bi", "4b", 0, 0, 0.5]], "relaxed_in": "r²SCAN", "before_relaxation": {"source": "a calculated one from the Open Quantum Materials Database", "space_group": "I-42d", "cell": {"a": 6.253, "c": 12.532}, "sites": [["Nb", "8c", 0, 0, 0.2454], ["Rh", "8d", 0.2497, 0.25, 0.125], ["In", "4a", 0, 0, 0], ["Bi", "4b", 0, 0, 0.5]]}}, "values": {"formation_energy_eV_per_atom": -0.358, "energy_above_hull_meV_per_atom": 13, "cohesive_energy_eV_per_atom": 5.1, "band_gap_eV": 0.59, "gap_is_direct": true, "least_direct_gap_eV": 0.59, "density_g_per_cm3": 9.85, "volume_Å3_per_atom": 20.09, "magnetic_order": "none", "formation_energy_with_spin_orbit_eV_per_atom": -0.335, "band_gap_with_spin_orbit_eV": 0.52, "least_direct_gap_with_spin_orbit_eV": 0.52, "dimensions_of_bonding": 3, "is_polar": false, "nearest_neighbours_Å": {"Nb–Rh": 2.66, "Rh–In": 2.69, "Rh–Bi": 2.7}, "neighbours": {"Nb": "4 Rh (2 at 2.66 and 2 at 2.74 Å), 3 In (1 at 3.05 and 2 at 3.11 Å) and 3 Bi (2 at 3.11 and 1 at 3.18 Å)", "Rh": "4 Nb (2 at 2.66 and 2 at 2.74 Å), 2 In at 2.69 Å and 2 Bi at 2.70 Å", "In": "4 Rh at 2.69 Å and 6 Nb (2 at 3.05 and 4 at 3.11 Å)", "Bi": "4 Rh at 2.70 Å and 6 Nb (4 at 3.11 and 2 at 3.18 Å)"}, "lowest_mixture_of_other_formulas": [{"formula": "Rh2NbIn", "space_group": "I4/mmm", "share_of_atoms": 0.5, "formation_energy_eV_per_atom": -0.525, "structure_is_from": "OQMD"}, {"formula": "Nb3Rh", "space_group": "Pm-3n", "share_of_atoms": 0.278, "formation_energy_eV_per_atom": -0.315, "structure_is_from": "the Materials Project"}, {"formula": "Bi", "share_of_atoms": 0.167}, {"formula": "RhIn3", "space_group": "P4_2/mnm", "share_of_atoms": 0.056, "formation_energy_eV_per_atom": -0.392, "structure_is_from": "the Materials Project"}], "energy_above_that_mixture_meV_per_atom": 13}, "notes_on_the_results": {"notes": ["With a gap as narrow as this crystal's, r²SCAN can put the wrong valley lowest, as it does in Ge.", "The formation energy is relative to bcc Nb, fcc Rh, tetragonal In and rhombohedral Bi.", "No moments survive from a start with parallel spins.", "The band gap is direct, at Γ.", "Spin–orbit coupling changes the gap by at most a third, and on average narrows the direct gaps by under a third of the least one, so the bands are taken not to be inverted by it."]}, "run_times": {"relaxation_and_ground_state": ["The learned potential PET-MAD, first guess at the structure, which DFT may not use (12 atoms): 10 s on 4 vCPUs (AMD EPYC).", "r²SCAN single point, 4 runs (12 atoms): from 10 s (75 k-points) to 19 s (36 k-points, spin-polarised) on 4 vCPUs (AMD EPYC), summing to 58 s.", "r²SCAN relaxation (12 atoms, 75 k-points, 6 steps): 21 s on 4 vCPUs (AMD EPYC).", "r²SCAN single point with band energies, 2 runs (12 atoms, 5×5×5 k-mesh): 15 s (bands at 6 k-points) and 33 s (bands at 61 k-points) on 4 vCPUs (AMD EPYC).", "r²SCAN+SOC single point with band energies, 2 runs (12 atoms, 75 k-points): 17 s (bands at 9 k-points) and 19 s (with a search for the band edges over many further k-points) on 16 vCPUs (AMD EPYC).", "Together these used 19 vCPU-minutes."]}}